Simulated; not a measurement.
{"formula": "CaLa2HfAs4", "space_group": "P2/m", "property": "band gap", "method": {"name": "HSE06, without phonons or spin–orbit coupling, but for the values that name the coupling", "program": "dft", "known_error": "In our tests HSE06 closed several narrow gaps, of up to 0.3 eV, and an optical one of 0.75 eV. A zero can also be false where the real crystal has a lower symmetry."}, "structure": {"cell": {"a": 7.159, "b": 4.17, "c": 7.276, "beta": 109.19}, "sites": [["Ca", "1a", 0, 0, 0], ["La", "1e", 0.5, 0.5, 0], ["La", "1g", 0.5, 0, 0.5], ["Hf", "1f", 0, 0.5, 0.5], ["As", "2m", 0.2231, 0, 0.7293], ["As", "2n", 0.231, 0.5, 0.2599]], "relaxed_in": "r²SCAN+rVV10", "starting_structure": "a calculated one from the Alexandria database"}, "values": {"band_gap_eV": 0.0, "band_gap_with_spin_orbit_eV": 0.0}, "ground_state": {"method": "r²SCAN+rVV10", "program": "dft", "energy_above_hull_meV_per_atom": 76, "band_gap_eV": 0.0, "band_gap_with_spin_orbit_eV": 0.0, "magnetic_order": "none"}, "notes_on_the_results": {"notes": ["The valence and conduction bands overlap, by at least 0.53 eV.", "When HSE06 is made self-consistent with spin–orbit coupling, any gap is still under 0.05 eV."]}, "run_times": {"this_property": ["HSE06 single point with band energies (8 atoms, 80 k-points, bands at 9 k-points): 26 s on 16 vCPUs (AMD EPYC).", "HSE06+SOC single point with band energies (8 atoms, 80 k-points, bands at 2 k-points): 2.5 min on 32 vCPUs (AMD EPYC).", "Together these used 86 vCPU-minutes."]}}